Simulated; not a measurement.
{"series": "Monolayers of SnS's type, with Si and X above, Sn and Te below", "what_changes": "the element X", "about": "These values are gathered from the members' own records, and the series may have further members that aren't given here. A pair of members is compared in the methods that have both. The methods disagree on it if two put it in opposite orders, each by more than any stated margin, and it's otherwise too close to tell if one is within that margin. Signs are counted likewise. A percentage is null where the mean size is within the margin. Agreement between methods doesn't show that they're right.", "quantities": [{"quantity": "the size of the polarisation along x, in pC/m", "methods_and_checks": ["Plane-wave PAW DFT in VASP, for free-standing layers with static nuclei, each in its method's own structure. Any values in HSE06 or the RPA are instead single points on the r²SCAN+rVV10 structures. Each layer's type of structure is assumed, and it may never have been made in that form. The layer has two puckered planes, in a rectangular cell of 4 atoms. Its polar shift is the metals' along x (armchair), against the chalcogens that they face across the layer. The barrier is the top of the path over the polar form, with that form's lattice held. A free lattice could instead turn its polar axis by way of the form with the shift along the diagonal, which lies far lower. Polarisations, energies and gaps weren't checked against measurements. r²SCAN+rVV10's polar displacements are 21% off those measured in bulk crystals."], "members": [{"member": "SnSiSeTe (Si and Se above, Sn and Te below)", "note": "In r²SCAN+rVV10, r²SCAN, PBEsol and LDA another form lies lower. Its own record lists a doubt.", "r²SCAN+rVV10": 481.0, "r²SCAN": 496.0, "PBEsol": 368.0, "LDA": 366.0, "HSE06": 478.0}, {"member": "SnSiTe₂ (Si and Te above, Sn and Te below)", "note": "In r²SCAN+rVV10, r²SCAN, PBEsol and LDA another form lies lower. In PBEsol and LDA its energies are single points with 20×20 k-points, which is finer than in most cases. Its own record lists a doubt.", "r²SCAN+rVV10": 390.0, "r²SCAN": 430.0, "PBEsol": 300.0, "LDA": 300.0, "HSE06": 384.0}], "agreement": {"margin": 2.0, "all methods": {"on_each_member's_sign": {"agree": 2, "disagree": 0}, "on_each_pair's_order": {"agree": 1, "disagree": 0}}, "r²SCAN against r²SCAN+rVV10": {"on_each_member's_sign": {"agree": 2, "disagree": 0}, "on_each_pair's_order": {"agree": 1, "disagree": 0}, "mean_difference": 27.5, "mean_absolute_difference_as_percent_of_the_mean_size": 6.3, "mean_absolute_difference_in_changes_between_members_as_percent_of_their_mean_size": 27.5}, "PBEsol against r²SCAN+rVV10": {"on_each_member's_sign": {"agree": 2, "disagree": 0}, "on_each_pair's_order": {"agree": 1, "disagree": 0}, "mean_difference": -102.0, "mean_absolute_difference_as_percent_of_the_mean_size": 23.3, "mean_absolute_difference_in_changes_between_members_as_percent_of_their_mean_size": 25.3}, "LDA against r²SCAN+rVV10": {"on_each_member's_sign": {"agree": 2, "disagree": 0}, "on_each_pair's_order": {"agree": 1, "disagree": 0}, "mean_difference": -102.0, "mean_absolute_difference_as_percent_of_the_mean_size": 23.5, "mean_absolute_difference_in_changes_between_members_as_percent_of_their_mean_size": 27.5}, "HSE06 against r²SCAN+rVV10": {"on_each_member's_sign": {"agree": 2, "disagree": 0}, "on_each_pair's_order": {"agree": 1, "disagree": 0}, "mean_difference": -4.5, "mean_absolute_difference_as_percent_of_the_mean_size": 1.0, "mean_absolute_difference_in_changes_between_members_as_percent_of_their_mean_size": 3.3}}}, {"quantity": "the barrier to uniform reversal with the lattice held, in meV per cell", "methods_and_checks": ["Plane-wave PAW DFT in VASP, for free-standing layers with static nuclei, each in its method's own structure. Any values in HSE06 or the RPA are instead single points on the r²SCAN+rVV10 structures. Each layer's type of structure is assumed, and it may never have been made in that form. The layer has two puckered planes, in a rectangular cell of 4 atoms. Its polar shift is the metals' along x (armchair), against the chalcogens that they face across the layer. The barrier is the top of the path over the polar form, with that form's lattice held. A free lattice could instead turn its polar axis by way of the form with the shift along the diagonal, which lies far lower. Polarisations, energies and gaps weren't checked against measurements. r²SCAN+rVV10's polar displacements are 21% off those measured in bulk crystals."], "members": [{"member": "SnSiSeTe (Si and Se above, Sn and Te below)", "note": "In r²SCAN+rVV10, r²SCAN, PBEsol and LDA another form lies lower. Its own record lists a doubt.", "r²SCAN+rVV10": 706.39, "r²SCAN": 819.7, "PBEsol": 247.52, "LDA": 213.24, "HSE06": 757.37}, {"member": "SnSiTe₂ (Si and Te above, Sn and Te below)", "note": "In r²SCAN+rVV10, r²SCAN, PBEsol and LDA another form lies lower. In PBEsol and LDA its energies are single points with 20×20 k-points, which is finer than in most cases. Its own record lists a doubt.", "r²SCAN+rVV10": 184.04, "r²SCAN": 340.47, "PBEsol": 40.51, "LDA": 33.26, "HSE06": 198.6}], "agreement": {"margin": 0.5, "all methods": {"on_each_member's_sign": {"agree": 2, "disagree": 0}, "on_each_pair's_order": {"agree": 1, "disagree": 0}}, "r²SCAN against r²SCAN+rVV10": {"on_each_member's_sign": {"agree": 2, "disagree": 0}, "on_each_pair's_order": {"agree": 1, "disagree": 0}, "mean_difference": 135.0, "mean_absolute_difference_as_percent_of_the_mean_size": 30.3, "mean_absolute_difference_in_changes_between_members_as_percent_of_their_mean_size": 8.3}, "PBEsol against r²SCAN+rVV10": {"on_each_member's_sign": {"agree": 2, "disagree": 0}, "on_each_pair's_order": {"agree": 1, "disagree": 0}, "mean_difference": -301.0, "mean_absolute_difference_as_percent_of_the_mean_size": 67.7, "mean_absolute_difference_in_changes_between_members_as_percent_of_their_mean_size": 60.4}, "LDA against r²SCAN+rVV10": {"on_each_member's_sign": {"agree": 2, "disagree": 0}, "on_each_pair's_order": {"agree": 1, "disagree": 0}, "mean_difference": -322.0, "mean_absolute_difference_as_percent_of_the_mean_size": 72.3, "mean_absolute_difference_in_changes_between_members_as_percent_of_their_mean_size": 65.5}, "HSE06 against r²SCAN+rVV10": {"on_each_member's_sign": {"agree": 2, "disagree": 0}, "on_each_pair's_order": {"agree": 1, "disagree": 0}, "mean_difference": 32.8, "mean_absolute_difference_as_percent_of_the_mean_size": 7.4, "mean_absolute_difference_in_changes_between_members_as_percent_of_their_mean_size": 7.0}}}, {"quantity": "the energy with no polar shift over the polar form's, on that form's lattice, in meV per cell", "methods_and_checks": ["Plane-wave PAW DFT in VASP, for free-standing layers with static nuclei, each in its method's own structure. Any values in HSE06 or the RPA are instead single points on the r²SCAN+rVV10 structures. Each layer's type of structure is assumed, and it may never have been made in that form. The layer has two puckered planes, in a rectangular cell of 4 atoms. Its polar shift is the metals' along x (armchair), against the chalcogens that they face across the layer. The barrier is the top of the path over the polar form, with that form's lattice held. A free lattice could instead turn its polar axis by way of the form with the shift along the diagonal, which lies far lower. Polarisations, energies and gaps weren't checked against measurements. r²SCAN+rVV10's polar displacements are 21% off those measured in bulk crystals."], "members": [{"member": "SnSiSeTe (Si and Se above, Sn and Te below)", "note": "In r²SCAN+rVV10, r²SCAN, PBEsol and LDA another form lies lower. Its own record lists a doubt.", "r²SCAN+rVV10": 876.47, "r²SCAN": 1052.34, "PBEsol": 353.72, "LDA": 308.45, "HSE06": 928.56}, {"member": "SnSiTe₂ (Si and Te above, Sn and Te below)", "note": "In r²SCAN+rVV10, r²SCAN, PBEsol and LDA another form lies lower. In PBEsol and LDA its energies are single points with 20×20 k-points, which is finer than in most cases. Its own record lists a doubt.", "r²SCAN+rVV10": 240.86, "r²SCAN": 396.54, "PBEsol": 72.09, "LDA": 60.57, "HSE06": 269.83}], "agreement": {"margin": 0.5, "all methods": {"on_each_member's_sign": {"agree": 2, "disagree": 0}, "on_each_pair's_order": {"agree": 1, "disagree": 0}}, "r²SCAN against r²SCAN+rVV10": {"on_each_member's_sign": {"agree": 2, "disagree": 0}, "on_each_pair's_order": {"agree": 1, "disagree": 0}, "mean_difference": 166.0, "mean_absolute_difference_as_percent_of_the_mean_size": 29.7, "mean_absolute_difference_in_changes_between_members_as_percent_of_their_mean_size": 3.2}, "PBEsol against r²SCAN+rVV10": {"on_each_member's_sign": {"agree": 2, "disagree": 0}, "on_each_pair's_order": {"agree": 1, "disagree": 0}, "mean_difference": -346.0, "mean_absolute_difference_as_percent_of_the_mean_size": 61.9, "mean_absolute_difference_in_changes_between_members_as_percent_of_their_mean_size": 55.7}, "LDA against r²SCAN+rVV10": {"on_each_member's_sign": {"agree": 2, "disagree": 0}, "on_each_pair's_order": {"agree": 1, "disagree": 0}, "mean_difference": -374.0, "mean_absolute_difference_as_percent_of_the_mean_size": 67.0, "mean_absolute_difference_in_changes_between_members_as_percent_of_their_mean_size": 61.0}, "HSE06 against r²SCAN+rVV10": {"on_each_member's_sign": {"agree": 2, "disagree": 0}, "on_each_pair's_order": {"agree": 1, "disagree": 0}, "mean_difference": 40.5, "mean_absolute_difference_as_percent_of_the_mean_size": 7.3, "mean_absolute_difference_in_changes_between_members_as_percent_of_their_mean_size": 3.6}}}, {"quantity": "the polar shift along x, in Å", "methods_and_checks": ["Plane-wave PAW DFT in VASP, for free-standing layers with static nuclei, each in its method's own structure. Any values in HSE06 or the RPA are instead single points on the r²SCAN+rVV10 structures. Each layer's type of structure is assumed, and it may never have been made in that form. The layer has two puckered planes, in a rectangular cell of 4 atoms. Its polar shift is the metals' along x (armchair), against the chalcogens that they face across the layer. The barrier is the top of the path over the polar form, with that form's lattice held. A free lattice could instead turn its polar axis by way of the form with the shift along the diagonal, which lies far lower. Polarisations, energies and gaps weren't checked against measurements. r²SCAN+rVV10's polar displacements are 21% off those measured in bulk crystals."], "members": [{"member": "SnSiSeTe (Si and Se above, Sn and Te below)", "note": "In r²SCAN+rVV10, r²SCAN, PBEsol and LDA another form lies lower. Its own record lists a doubt.", "r²SCAN+rVV10": 0.675, "r²SCAN": 0.747, "PBEsol": 0.444, "LDA": 0.421}, {"member": "SnSiTe₂ (Si and Te above, Sn and Te below)", "note": "In r²SCAN+rVV10, r²SCAN, PBEsol and LDA another form lies lower. In PBEsol and LDA its energies are single points with 20×20 k-points, which is finer than in most cases. Its own record lists a doubt.", "r²SCAN+rVV10": 0.413, "r²SCAN": 0.507, "PBEsol": 0.272, "LDA": 0.258}], "agreement": {"margin": 0.01, "all methods": {"on_each_member's_sign": {"agree": 2, "disagree": 0}, "on_each_pair's_order": {"agree": 1, "disagree": 0}}, "r²SCAN against r²SCAN+rVV10": {"on_each_member's_sign": {"agree": 2, "disagree": 0}, "on_each_pair's_order": {"agree": 1, "disagree": 0}, "mean_difference": 0.083, "mean_absolute_difference_as_percent_of_the_mean_size": 15.3, "mean_absolute_difference_in_changes_between_members_as_percent_of_their_mean_size": 8.4}, "PBEsol against r²SCAN+rVV10": {"on_each_member's_sign": {"agree": 2, "disagree": 0}, "on_each_pair's_order": {"agree": 1, "disagree": 0}, "mean_difference": -0.186, "mean_absolute_difference_as_percent_of_the_mean_size": 34.2, "mean_absolute_difference_in_changes_between_members_as_percent_of_their_mean_size": 34.4}, "LDA against r²SCAN+rVV10": {"on_each_member's_sign": {"agree": 2, "disagree": 0}, "on_each_pair's_order": {"agree": 1, "disagree": 0}, "mean_difference": -0.205, "mean_absolute_difference_as_percent_of_the_mean_size": 37.6, "mean_absolute_difference_in_changes_between_members_as_percent_of_their_mean_size": 37.8}}}, {"quantity": "the gap, in eV", "methods_and_checks": ["Plane-wave PAW DFT in VASP, for free-standing layers with static nuclei, each in its method's own structure. Any values in HSE06 or the RPA are instead single points on the r²SCAN+rVV10 structures. Each layer's type of structure is assumed, and it may never have been made in that form. The layer has two puckered planes, in a rectangular cell of 4 atoms. Its polar shift is the metals' along x (armchair), against the chalcogens that they face across the layer. The barrier is the top of the path over the polar form, with that form's lattice held. A free lattice could instead turn its polar axis by way of the form with the shift along the diagonal, which lies far lower. Polarisations, energies and gaps weren't checked against measurements. r²SCAN+rVV10's polar displacements are 21% off those measured in bulk crystals."], "members": [{"member": "SnSiSeTe (Si and Se above, Sn and Te below)", "note": "In r²SCAN+rVV10, r²SCAN, PBEsol and LDA another form lies lower. Its own record lists a doubt.", "r²SCAN+rVV10": 1.026, "r²SCAN": 1.124, "PBEsol": 0.524, "PBEsol with spin–orbit coupling": 0.451, "LDA": 0.512, "HSE06": 1.235}, {"member": "SnSiTe₂ (Si and Te above, Sn and Te below)", "note": "In r²SCAN+rVV10, r²SCAN, PBEsol and LDA another form lies lower. In PBEsol and LDA its energies are single points with 20×20 k-points, which is finer than in most cases. Its own record lists a doubt.", "r²SCAN+rVV10": 0.748, "r²SCAN": 0.849, "PBEsol": 0.522, "PBEsol with spin–orbit coupling": 0.437, "LDA": 0.496, "HSE06": 0.951}], "agreement": {"margin": 0.02, "all methods": {"on_each_member's_sign": {"agree": 2, "disagree": 0}, "on_each_pair's_order": {"agree": 0, "disagree": 0, "too_close_to_tell": 1}}, "r²SCAN against r²SCAN+rVV10": {"on_each_member's_sign": {"agree": 2, "disagree": 0}, "on_each_pair's_order": {"agree": 1, "disagree": 0}, "mean_difference": 0.0995, "mean_absolute_difference_as_percent_of_the_mean_size": 11.2, "mean_absolute_difference_in_changes_between_members_as_percent_of_their_mean_size": 1.1}, "PBEsol against r²SCAN+rVV10": {"on_each_member's_sign": {"agree": 2, "disagree": 0}, "on_each_pair's_order": {"agree": 0, "disagree": 0, "too_close_to_tell": 1}, "mean_difference": -0.364, "mean_absolute_difference_as_percent_of_the_mean_size": 41.0, "mean_absolute_difference_in_changes_between_members_as_percent_of_their_mean_size": 99.3}, "PBEsol with spin–orbit coupling against r²SCAN+rVV10": {"on_each_member's_sign": {"agree": 2, "disagree": 0}, "on_each_pair's_order": {"agree": 0, "disagree": 0, "too_close_to_tell": 1}, "mean_difference": -0.443, "mean_absolute_difference_as_percent_of_the_mean_size": 49.9, "mean_absolute_difference_in_changes_between_members_as_percent_of_their_mean_size": 95.0}, "LDA against r²SCAN+rVV10": {"on_each_member's_sign": {"agree": 2, "disagree": 0}, "on_each_pair's_order": {"agree": 0, "disagree": 0, "too_close_to_tell": 1}, "mean_difference": -0.383, "mean_absolute_difference_as_percent_of_the_mean_size": 43.2, "mean_absolute_difference_in_changes_between_members_as_percent_of_their_mean_size": 94.2}, "HSE06 against r²SCAN+rVV10": {"on_each_member's_sign": {"agree": 2, "disagree": 0}, "on_each_pair's_order": {"agree": 1, "disagree": 0}, "mean_difference": 0.206, "mean_absolute_difference_as_percent_of_the_mean_size": 23.2, "mean_absolute_difference_in_changes_between_members_as_percent_of_their_mean_size": 2.2}}}]}